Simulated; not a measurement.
{"formula": "Ti6InGa", "space_group": "P-6m2", "property": "magnetic ordering temperature, exchange couplings and magnons", "method": {"name": "r²SCAN linear response, with a classical Monte Carlo", "program": "The DFT code and UppASD 6.0.2"}, "notes": ["The spins are turned slightly, with all the electrons free to relax, and the energy is mapped on E = −Σ J e·e over pairs of unit vectors, so a positive J favours parallel spins.", "The model leaves out anisotropy, which can hold a collinear order against a small gain.", "The Curie–Weiss temperature is much rougher than an ordering temperature, and can have the wrong sign where couplings compete.", "A coupling's neighbours are the number of such pairs that an atom of its first site has, on average.", "An element's sites are numbered as they come in the structure."], "caution": "Some of these results are doubtful; see the notes after them.", "structure": {"cell": {"a": 5.799, "c": 4.728}, "sites": [["Ti", "3j", 0.4967, 0.5033, 0], ["Ti", "3k", 0.8326, 0.1674, 0.5], ["In", "1a", 0, 0, 0], ["Ga", "1d", "1/3", "2/3", 0.5]], "relaxed_in": "r²SCAN", "starting_structure": "a calculated one from the Open Quantum Materials Database"}, "values": {"curie_temperature_K": null, "mean_field_temperature_K": null, "curie_weiss_temperature_K": -437, "model_keeps_the_order": false, "magnon_bandwidth_meV": null, "mean_spins_with_what_they_induce_μB": {"Ti1": 0.45, "Ti2": 0.46}, "chief_couplings": [{"pair": "Ti1–Ti1", "distance_Å": 2.84, "neighbours": 2, "spins": "parallel", "J_meV": -7.4}, {"pair": "Ti1–Ti1", "distance_Å": 2.96, "neighbours": 2, "spins": "parallel", "J_meV": -1.7}, {"pair": "Ti2–Ti2", "distance_Å": 2.89, "neighbours": 2, "spins": "parallel", "J_meV": -0.5}, {"pair": "Ti2–Ti2", "distance_Å": 2.91, "neighbours": 2, "spins": "parallel", "J_meV": -8.2}, {"pair": "Ti2–Ti2", "distance_Å": 5.8, "neighbours": 2, "spins": "parallel", "J_meV": -2.7}, {"pair": "Ti2–Ti2", "distance_Å": 5.8, "neighbours": 4, "spins": "parallel", "J_meV": -0.5}, {"pair": "Ti1–Ti2", "distance_Å": 2.9, "neighbours": 4, "spins": "opposed", "J_meV": -2.2}, {"pair": "Ti1–Ti2", "distance_Å": 4.09, "neighbours": 4, "spins": "opposed", "J_meV": -5.5}, {"pair": "Ti1–Ti2", "distance_Å": 4.99, "neighbours": 4, "spins": "opposed", "J_meV": -1.4}, {"pair": "Ti1–Ti2", "distance_Å": 5.03, "neighbours": 4, "spins": "opposed", "J_meV": -1.1}]}, "ground_state": {"method": "r²SCAN", "program": "dft", "energy_above_hull_meV_per_atom": 24, "magnetic_order": "ferrimagnetic"}, "notes_on_the_results": {"notes": ["In this calculation it is a metal.", "All of one atom's couplings add up to: Ti1 +21.2, Ti2 +20.0 meV. In such a sum each counts as positive where it favours this order. The model fades them out between 12 and 24 Å, and each sum is of the faded ones, though the chief couplings are given whole. In the model, parallel spins lie 67 meV per spin above this order, with the structure held.", "Cooled in UppASD, the model ends in a spiral or canted state, 3.3 meV per spin below this order. That gain is 24.4% of the cooled state's energy. In that state the Ti2–Ti2 pairs at 2.91 Å that are parallel in this order have a mean cosine of −0.46, and the Ti1–Ti2 pairs at 4.09 Å that are opposed in this order have a mean cosine of −0.24.", "In a classical Monte Carlo (UppASD) the cooled state orders at 46 K, against 108 K in mean field. Since that state isn't the collinear order that was calculated, neither of its temperatures is given as a value. Couplings from small turns may not hold so far from the calculated order, so they suggest only that turning some spins would lower it. Moments this small change their size as they turn, which the model leaves out, so the temperatures may be wrong by a factor of two or more.", "The response is on a k-mesh of 891 points, with a smearing of 0.1 eV.", "A metal's distant couplings converge slowly. In our test on 142 metals of up to 16 atoms, by the force theorem, a k-mesh 1.5 times as fine, with the couplings faded out by 36 Å, changed the mean-field temperature by a median 1%. It changed those stiffnesses and magnon speeds that we would give as values by a median 3%, and one in ten by over 14%, and it reversed the order's stability against small turns in 9 of the metals.", "The remaining notes are on the crystal's structure and ground state.", "Its opposed Ti moments are equal, as in an antiferromagnet, and it counts as ferrimagnetic only because no symmetry relates their sites. Only some starts reach its moments, and DFT often gives such a metal moments that the real one lacks, so this one's may not be real."]}, "run_times": {"this_property": ["r²SCAN single point (8 atoms, 150 k-points, spin-polarised, light settings): 13 s on 4 vCPUs (Intel Xeon).", "r²SCAN single point with exchange couplings (8 atoms, 891 k-points, spin-polarised): 33 min on 16 vCPUs (Intel Xeon).", "UppASD, classical Heisenberg Monte Carlo temperature scan with the model's ground state (6 spins and 7,536 couplings per cell, supercells of some thousands of spins): 11 min on 4 vCPUs (Intel Xeon).", "Together these used 9.6 vCPU-hours."]}}